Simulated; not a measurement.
{"formula": "Ca3Ag2Al7", "space_group": "R-3m", "property": "relaxed structure and formation energy", "method": {"name": "r²SCAN", "program": "dft", "known_error": "On alloys and other crystals with few anions or none in our tests, it missed measured formation enthalpies by 0.05 eV per atom and volumes by 1.5% on average."}, "notes": ["A learned potential took the relaxation's first steps, and DFT finished it. No distortion of lower symmetry was looked for, except any that an order of spins or orbitals brings, so the crystal may be unstable against one.", "The hull is built from a list of measured and predicted phases of these elements, in the same method. Most of those were relaxed by a learned potential and then loosely by DFT, which in a few left the potential's cell as it was.", "In our tests the cohesive energies of 22 transition metals missed by 0.4 eV per atom on average, and a compound carries its elements' errors in proportion.", "The states at the Fermi level are averaged over about 0.1 eV.", "A label such as Ca1 counts that element's sites, in the structure's order.", "The formation energy is relative to fcc Ca, fcc Ag and fcc Al.", "Our list of phases has no other structure of this formula, so none was compared."], "values": {"formation_energy_eV_per_atom": -0.338, "energy_above_hull_meV_per_atom": 0, "cohesive_energy_eV_per_atom": 3.43, "band_gap_eV": 0.0, "states_at_fermi_level_per_eV_per_atom": 0.38, "unenhanced_sommerfeld_coefficient_mJ_per_K2_per_mol_of_atoms": 0.9, "density_g_per_cm3": 3.6, "volume_Å3_per_atom": 20.17, "magnetic_order": "none", "dimensions_of_bonding": 3, "is_polar": false, "nearest_neighbours_Å": {"Ag–Al": 2.69, "Al–Al": 2.76, "Ca–Ag": 3.23, "Ca–Al": 3.25}, "neighbours": {"Ca1": "6 Ag at 3.23 Å, 12 Al at 3.55 Å and 2 Ca at 3.83 Å", "Ca2": "12 Al (6 at 3.25, 3 at 3.29 and 3 at 3.30 Å) and 4 Ca (3 at 3.46 and 1 at 3.83 Å)", "Ag": "6 Al (3 at 2.69 and 3 at 2.75 Å), 3 Ca at 3.23 Å and 3 Ag at 3.24 Å", "Al1": "6 Al at 2.80 Å and 6 Ca at 3.29 Å [icosahedron]", "Al2": "2 Ag at 2.69 and 2.75 Å, 5 Al (2 at 2.76, 1 at 2.80 and 2 at 2.85 Å) and 5 Ca (2 at 3.25, 1 at 3.30 and 2 at 3.55 Å) [icosahedron]"}, "lowest_mixture_of_other_formulas": [{"formula": "CaAl2", "space_group": "Fd-3m", "share_of_atoms": 0.5, "formation_energy_eV_per_atom": -0.363, "structure_is_from": "the Materials Project"}, {"formula": "CaAg2Al3", "space_group": "P6/mmm", "share_of_atoms": 0.5, "formation_energy_eV_per_atom": -0.302, "structure_is_from": "Alexandria"}], "energy_above_that_mixture_meV_per_atom": -6}, "measured": ["Measured at an unlisted temperature: a = 5.614 Å and c = 26.788 Å (Cordier et al., Journal of the Less Common Metals, 1991; COD 1509767). The relaxed volume is 0.7% smaller. In the measured cell, the relaxed fractional coordinates put every atom within 0.10 Å of its measured place.", "Measured: volume 20.31 Å³/atom (diffraction)."], "structure": {"cell": {"a": 5.602, "c": 26.72}, "sites": [["Ca", "3a", 0, 0, 0], ["Ca", "6c", 0, 0, 0.1435], ["Ag", "6c", 0, 0, 0.3355], ["Al", "3b", 0, 0, 0.5], ["Al", "18h", 0.1694, 0.8306, 0.4152]], "relaxed_in": "r²SCAN", "before_relaxation": {"source": "a measured one from the Crystallography Open Database", "space_group": "R-3m", "cell": {"a": 5.614, "c": 26.788}, "sites": [["Ca", "3a", 0, 0, 0], ["Ca", "6c", 0, 0, 0.1429], ["Ag", "6c", 0, 0, 0.3356], ["Al", "3b", 0, 0, 0.5], ["Al", "18h", 0.163, 0.837, 0.418]]}}, "notes_on_the_results": {"notes": ["The relaxed crystal is itself among the listed phases, one from the Materials Project, and the Materials Project or the COD lists a sample in its space group.", "No lower state came from starting with parallel or opposed spins."]}, "run_times": {"relaxation_and_ground_state": ["r²SCAN single point, 8 runs (12 atoms): from 7 s (200 k-points, light settings) to 58 s (196 k-points, spin-polarised, light settings) on 4 vCPUs, summing to 2.7 min.", "r²SCAN single point, 3 runs (24 atoms, spin-polarised, light settings): from 34 s (98 k-points) to 51 s (100 k-points) on 16 vCPUs (AMD EPYC), summing to 2.0 min.", "r²SCAN relaxation (12 atoms, 196 k-points, 4 steps): 16 s on 16 vCPUs (AMD EPYC).", "r²SCAN single point with band energies (12 atoms, 196 k-points, bands at 98 k-points): 4 s on 16 vCPUs (AMD EPYC).", "Together these used 49 vCPU-minutes."]}}